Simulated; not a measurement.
{"material": "an amorphous solid of 10.6% BaO, 42.3% Bi₂O₃, 47.1% SiO₂ by moles", "nominal_atomic_percent": {"Ba": 2.82, "Bi": 22.64, "O": 61.95, "Si": 12.59}, "how_its_cells_were_made": "The learned potential PET-MAD-S 1.6 cooled 6 melts of about 99 atoms (starting temperature 3600 to 4300 K) at 78 to 95 K/ps, with its pressure corrected to DFT's, to 45% of their starting temperature, and then to 300 K in a few ps. VASP, in r²SCAN+rVV10 without spin, then relaxed each glass's atoms and volume at 0 K. Springs kept the hot anions from pairing. So fast a quench leaves more disorder than a real glass has, and the composition may really crystallise or unmix.", "cell": "Number 6 of 6. One cell's values scatter about the glass's.", "atoms_in_the_cell": {"Ba": 3, "Bi": 22, "O": 62, "Si": 13}, "structure": {"method": "A learned potential's quench, last relaxed in r²SCAN+rVV10 by our DFT code.", "cubic_cell_side_angstrom": 11.782, "positions_angstrom": {"Ba": [[10.83, 1.91, 9.78], [2.41, 4.5, 5.95], [8.15, 10.98, 8.34]], "Bi": [[9.76, 1.51, 3.17], [3.83, 7.9, 3.72], [1.12, 2.32, 2.1], [6.0, 6.12, 5.71], [4.37, 11.45, 2.64], [7.54, 0.89, 0.04], [6.5, 9.13, 11.71], [9.2, 7.52, 9.7], [11.11, 11.65, 6.21], [8.13, 6.63, 3.14], [7.77, 10.3, 3.62], [2.77, 9.32, 0.41], [3.1, 4.22, 9.94], [11.36, 6.98, 0.66], [2.58, 10.25, 6.41], [0.56, 9.95, 3.25], [4.65, 11.56, 9.37], [6.07, 2.65, 4.5], [5.09, 7.67, 8.94], [11.73, 7.51, 5.78], [10.43, 10.59, 0.2], [4.48, 2.86, 1.16]], "O": [[5.82, 8.2, 6.92], [1.76, 8.48, 4.45], [9.33, 1.42, 7.51], [6.82, 5.58, 9.78], [6.99, 3.51, 7.94], [0.89, 5.36, 2.2], [10.64, 6.3, 7.16], [3.1, 1.43, 2.15], [9.71, 2.94, 0.23], [2.4, 10.39, 2.33], [1.52, 6.94, 7.06], [9.29, 11.76, 10.62], [10.52, 6.47, 2.62], [8.37, 11.29, 1.37], [2.23, 2.97, 8.07], [9.61, 5.72, 11.6], [9.84, 8.49, 11.57], [4.69, 10.0, 5.23], [2.67, 4.15, 0.88], [8.81, 6.15, 5.18], [6.48, 11.29, 10.53], [2.98, 0.42, 7.31], [3.15, 8.64, 8.31], [0.52, 8.81, 1.31], [1.13, 11.3, 5.09], [4.71, 9.7, 1.37], [2.76, 6.34, 9.36], [11.6, 0.68, 2.61], [4.79, 9.12, 10.47], [0.6, 10.04, 7.61], [2.87, 11.32, 11.54], [5.39, 1.67, 8.71], [6.39, 4.6, 4.12], [8.25, 5.73, 7.74], [3.23, 6.56, 2.12], [2.91, 4.14, 3.45], [1.8, 0.91, 9.58], [0.97, 1.54, 0.1], [7.36, 8.55, 9.67], [0.73, 8.09, 9.37], [6.38, 7.43, 4.13], [9.5, 11.32, 4.11], [10.52, 1.8, 5.21], [0.22, 5.68, 4.74], [9.64, 3.92, 6.54], [5.59, 10.62, 7.7], [4.56, 4.3, 8.42], [7.35, 10.11, 5.82], [5.01, 2.96, 6.28], [6.26, 6.88, 0.21], [7.4, 4.38, 0.24], [3.96, 6.45, 5.24], [0.04, 10.51, 10.26], [7.98, 2.21, 5.26], [0.39, 1.24, 7.44], [10.15, 9.18, 8.67], [4.9, 4.6, 11.26], [8.85, 8.6, 3.18], [8.85, 3.98, 9.79], [3.58, 2.02, 11.14], [10.82, 3.77, 3.22], [5.65, 0.84, 1.35]], "Si": [[9.38, 5.52, 6.55], [2.29, 0.98, 11.13], [5.41, 3.02, 7.87], [1.89, 1.4, 8.02], [7.72, 4.63, 8.81], [6.3, 5.41, 11.35], [8.97, 4.24, 11.48], [11.42, 5.24, 3.27], [2.0, 7.49, 8.52], [5.85, 9.74, 6.33], [9.29, 2.37, 6.21], [2.53, 5.1, 2.22], [11.73, 9.52, 9.01]]}}, "density": {"method": "The volume that VASP's r²SCAN+rVV10 gave after the learned potential's quench.", "known_error": "It was 4% from the measured density (root mean square) in 45 oxide glasses and dense films.", "g_per_cm3": 6.46}, "thermal_conductivity": {"method": "Calculated by the harmonic theory of Allen and Feldman, in r²SCAN+rVV10 without spin, by our plane-wave PAW DFT code. That relaxed the cell's atoms again at its volume, to 0.003 eV/Å, and found its force constants by perturbation theory, at 500 eV and Γ. They were interpolated to 4×4×4 wavevectors, with the long-ranged forces of the Born charges. A mode's diffusivity sums its couplings to the others by the heat flux, and we gave that sum's delta function a Gaussian's standard deviation of 0.97 meV, which is four spacings of the lower half of the modes. The modes have Bose–Einstein statistics, and the structure is frozen at every temperature. Anharmonicity, the long free paths of sound waves, any electrons' heat and a film's interfaces are left out.", "known_error": "It usually reads low, and it failed its check on films. For about 55 bulk oxide glasses at room temperature, it gave a median 0.8 of the measured value, and 0.65 to 1.1 for eight in ten. About a quarter of those were measured as diffusivities, which we multiplied by our own heat capacities. For 19 oxide and nitride films the median was 0.8 too, but that range was 0.5 to 1.6, and it predicted the changes between one laboratory's films no better than assuming none. In–Zn and In–Ga–Zn oxides read 0.45 to 0.75, and no oxide of Hf or Zr could be checked. Other temperatures are nearly unchecked, and the cold values can be much lower still, as Si₃N₄'s was at 100 K.", "at_300_k_w_per_m_k": 0.462, "along_x_y_and_z_at_300_k_w_per_m_k": [0.498, 0.472, 0.418], "by_temperature_w_per_m_k": {"100 K": 0.279, "150 K": 0.351, "200 K": 0.401, "250 K": 0.437, "300 K": 0.462, "400 K": 0.496, "500 K": 0.515, "600 K": 0.527}}, "dielectric_response": {"method": "Perturbation theory in r²SCAN+rVV10 by our DFT code, on a shifted 2×2×2 mesh, with the ions' part from the harmonic modes at Γ. One soft mode can dominate that part in a cell.", "known_error": "These weren't themselves checked against measurements. In 356 oxide cells both constants were a median 2% above those of a method in VASP, whose static constant erred by about 25% against measured oxides. That one was 1.6 to 1.8 times too high for five of nine films with much La or Zr, and only 0.4 to 0.6 of the four highest measured constants, those of Nb₂O₅, SrTa₂O₆, LaLuO₃ and a bismuth borate.", "electronic_dielectric_constant": 3.98, "static_dielectric_constant": 18.1, "mean_born_charges_e": {"Ba": 2.78, "Bi": 3.84, "O": -2.23, "Si": 3.49}}, "run_times": ["r²SCAN+rVV10 relaxation, perturbation theory with a field and Allen–Feldman sums in our DFT code (100 atoms): 772 s on 16 vCPUs (AMD EPYC)."]}